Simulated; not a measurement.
{"material": "amorphous Ge₃₈Sb₁₉Se₄₃", "nominal_atomic_percent": {"Ge": 38.0, "Sb": 19.0, "Se": 43.0}, "how_its_cells_were_made": "A learned potential (a NEP) cooled 6 melts of about 100 atoms (starting temperature 1200 K) at 0.7 K/ps, under 0.3 GPa, and another, PET-MAD, annealed them. VASP, in r²SCAN+rVV10 without spin, then relaxed each glass's atoms and volume at 0 K. The melts were cooled under a load, which was chosen to bring six trial glasses near their measured densities. So fast a quench leaves more disorder than a real glass has, and the composition may really crystallise or unmix.", "cell": "Number 6 of 6. One cell's values scatter about the glass's.", "atoms_in_the_cell": {"Ge": 39, "Sb": 20, "Se": 44}, "structure": {"method": "A learned potential's quench, last relaxed in r²SCAN+rVV10 by our DFT code.", "cubic_cell_side_angstrom": 14.383, "positions_angstrom": {"Ge": [[0.93, 13.74, 12.98], [8.82, 14.09, 4.87], [10.72, 7.03, 13.57], [11.87, 6.51, 8.34], [6.14, 10.26, 3.61], [3.41, 11.6, 8.84], [8.73, 7.24, 9.27], [1.86, 10.55, 0.19], [9.66, 10.8, 4.93], [0.07, 5.95, 5.98], [5.63, 9.03, 14.15], [10.91, 10.19, 12.99], [2.46, 6.27, 0.86], [6.15, 5.31, 7.9], [12.35, 5.98, 0.74], [7.65, 1.13, 11.28], [2.21, 13.42, 10.14], [11.09, 14.31, 5.85], [8.52, 14.07, 2.39], [0.18, 6.85, 0.1], [13.76, 3.69, 8.67], [14.34, 9.21, 13.64], [5.69, 2.75, 2.87], [11.84, 12.4, 7.24], [9.86, 0.19, 9.31], [0.9, 13.01, 6.14], [12.67, 3.56, 3.08], [4.85, 12.61, 0.85], [0.13, 2.49, 14.23], [2.19, 9.36, 6.51], [5.67, 9.08, 8.28], [3.18, 4.19, 14.1], [1.58, 0.99, 8.72], [1.44, 3.57, 12.41], [4.69, 5.54, 12.62], [12.41, 7.13, 11.57], [8.14, 2.19, 2.35], [11.09, 9.14, 2.39], [6.57, 3.06, 13.98]], "Sb": [[7.68, 1.87, 5.99], [7.39, 7.98, 11.38], [11.81, 6.26, 3.32], [7.74, 11.93, 12.76], [1.9, 10.02, 2.83], [8.69, 5.61, 12.46], [8.7, 4.6, 8.69], [4.36, 3.75, 6.41], [11.25, 14.01, 1.89], [12.75, 3.85, 6.13], [5.07, 6.88, 9.97], [4.85, 8.91, 5.73], [10.35, 5.54, 6.4], [12.97, 0.61, 4.06], [2.62, 6.01, 6.82], [1.72, 4.91, 9.34], [1.26, 1.68, 2.2], [3.89, 1.99, 0.99], [3.18, 7.47, 3.15], [6.83, 6.77, 5.74]], "Se": [[5.53, 1.07, 4.57], [14.03, 7.39, 4.1], [2.44, 9.45, 8.99], [13.86, 1.54, 9.65], [13.36, 0.63, 13.2], [9.53, 8.77, 0.44], [1.32, 12.84, 0.74], [12.01, 4.66, 9.97], [6.66, 14.27, 13.04], [6.45, 3.13, 11.42], [8.0, 8.64, 7.42], [8.97, 2.96, 0.22], [3.2, 2.71, 9.18], [12.71, 10.62, 0.25], [0.3, 5.8, 12.34], [10.73, 1.57, 7.57], [5.73, 11.38, 9.13], [14.17, 12.57, 4.14], [3.98, 10.94, 13.53], [10.3, 11.67, 2.74], [12.37, 3.56, 0.39], [2.98, 0.24, 12.08], [13.86, 9.15, 11.35], [10.12, 12.52, 13.39], [5.09, 4.83, 4.03], [1.45, 0.93, 6.34], [8.95, 3.41, 4.3], [0.71, 4.05, 3.11], [10.02, 1.35, 11.36], [0.46, 12.22, 11.23], [11.51, 10.26, 6.27], [7.97, 12.1, 5.98], [3.09, 11.94, 6.39], [6.65, 5.62, 14.18], [7.47, 0.05, 9.17], [3.48, 7.56, 13.39], [14.04, 7.37, 7.95], [9.0, 8.8, 3.94], [10.89, 8.28, 9.61], [7.01, 11.25, 0.83], [14.11, 12.15, 7.98], [5.52, 8.21, 2.21], [3.97, 11.59, 3.08], [10.77, 12.4, 9.38]]}}, "density": {"method": "The volume that VASP's r²SCAN+rVV10 gave after the learned potential's quench.", "known_error": "It was about 4% under the measured density in 32 chalcogenide glasses and films.", "g_per_cm3": 4.88}, "thermal_conductivity": {"method": "Calculated by the harmonic theory of Allen and Feldman, in r²SCAN+rVV10 without spin, by our plane-wave PAW DFT code. That relaxed the cell's atoms again at its volume, to 0.003 eV/Å, and found its force constants by perturbation theory, at 300 eV and Γ. They were interpolated to 4×4×4 wavevectors, with the long-ranged forces of the Born charges. A mode's diffusivity sums its couplings to the others by the heat flux, and we gave that sum's delta function a Gaussian's standard deviation of 0.39 meV, which is four spacings of the lower half of the modes. The modes have Bose–Einstein statistics, and the structure is frozen at every temperature. Anharmonicity, the long free paths of sound waves, any electrons' heat and a film's interfaces are left out.", "known_error": "It usually reads low, and it failed its check on changes. For about 35 chalcogenide glasses and films at room temperature, it gave a median of about 0.75 of the measured value, and 0.6 to 1.15 for eight in ten. Most bulk selenides read about 0.7, as did Ge₂Sb₂Te₅, the best-measured film, while one laboratory's films and two Te-rich glasses mostly read high. It followed the changes among bulk Ge–Ga–Se glasses, but among like tellurides it did worse than assuming none. Other temperatures are unchecked, and many such glasses soften or crystallise below 600 K.", "at_300_k_w_per_m_k": 0.153, "along_x_y_and_z_at_300_k_w_per_m_k": [0.151, 0.153, 0.155], "by_temperature_w_per_m_k": {"100 K": 0.139, "150 K": 0.147, "200 K": 0.15, "250 K": 0.152, "300 K": 0.153, "400 K": 0.154, "500 K": 0.154, "600 K": 0.154}}, "dielectric_response": {"method": "Perturbation theory in r²SCAN+rVV10 by our DFT code, on one shifted k-point, with the ions' part from the harmonic modes at Γ. One soft mode can dominate that part in a cell.", "known_error": "These weren't checked against measurements, and defect levels in a quenched cell's gap can inflate them. In 99 chalcogenide cells the electronic constant was a median 6% above that of a method in VASP, and the static one 9%. In this cell, the program warned that the k-points may be too few for this response.", "electronic_dielectric_constant": 16.0, "static_dielectric_constant": 24.8, "mean_born_charges_e": {"Ge": 1.73, "Sb": 0.74, "Se": -1.87}}, "run_times": ["r²SCAN+rVV10 relaxation, perturbation theory with a field and Allen–Feldman sums in our DFT code (103 atoms): 1,187 s on 16 vCPUs (AMD EPYC)."]}